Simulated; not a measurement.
{"formula": "Cd2PbSb2", "space_group": "P-3m1", "property": "effective masses", "method": {"name": "r²SCAN+rVV10 without spin–orbit coupling or phonons, as the bare bands' conductivity masses, averaged over each edge's carriers at 300 K", "program": "The DFT code and BoltzTraP2 26.3.1"}, "notes": ["A carrier's mass is the harmonic mean over directions.", "The distance to the next band is the least at one k-point, among the states within 0.1 eV of the edge.", "Spin–orbit coupling on its heavy atoms can change the masses markedly.", "Coordinates of k are in the reciprocal axes of the conventional cell.", "The remaining notes are on the crystal's structure and ground state.", "Without spin–orbit coupling, the gap in r²SCAN+rVV10 of a compound of Pb, Bi or Po can be far wider than the real one, as it is in PbTe and Bi₂Te₃.", "With spin–orbit coupling a gap in r²SCAN+rVV10 is usually too narrow, so it needn't be nearer the real one than the gap without."], "caution": "Some of these results are doubtful; see the notes after them.", "structure": {"cell": {"a": 4.699, "c": 7.617}, "sites": [["Cd", "2d", "1/3", "2/3", 0.3729], ["Pb", "1a", 0, 0, 0], ["Sb", "2d", "1/3", "2/3", 0.763]], "relaxed_in": "r²SCAN+rVV10", "starting_structure": "a guess, made by putting other elements into another crystal's structure, and relaxing or resizing it with learned potentials"}, "values": {"electron_mass_mₑ": 0.13, "electron_masses_by_direction_mₑ": {"in the ab plane": 0.12, "along c": 0.13}, "electron_density_of_states_mass_mₑ": 0.42, "effective_density_of_conduction_states_at_300_K_per_cm3": 6.8e+18, "conduction_bottom_at": "Γ", "distance_to_the_next_conduction_band_eV": 1.04, "hole_mass_mₑ": 0.25, "hole_masses_by_direction_mₑ": {"in the ab plane": 0.19, "along c": 0.78}, "hole_density_of_states_mass_mₑ": 2.1, "effective_density_of_valence_states_at_300_K_per_cm3": 7.9e+19, "valence_top_at": "near k = (0, 0.06, 0.37)", "distance_to_the_next_valence_band_eV": 0.06}, "ground_state": {"method": "r²SCAN+rVV10", "program": "dft", "energy_above_hull_meV_per_atom": 0, "magnetic_order": "none"}, "notes_on_the_results": {"notes": ["Spin–orbit coupling may invert these bands, which would make these masses false."], "on_the_method": {"known_error": "Spin–orbit coupling takes much of this crystal's gap, so these masses can be far off, which our tests don't cover."}}, "run_times": {"this_property": ["r²SCAN+rVV10 single point with band energies, 2 runs (5 atoms, 196 k-points): 11 s (bands at 1 k-point) and 15 s (bands at 54 k-points) on 4 vCPUs (Intel Xeon).", "r²SCAN+rVV10 single point with band energies, 5 runs (5 atoms, 196 k-points): from 7 s (bands at 267 k-points) to 10 s (bands at 320 k-points) on 16 vCPUs (Intel Xeon), summing to 45 s.", "BoltzTraP2, band interpolation and Boltzmann transport (5 atoms, 5 bands, 821 irreducible k-points): 30 s on 4 vCPUs (AMD EPYC).", "Together these used 16 vCPU-minutes."]}}